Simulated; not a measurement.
{"formula": "CsGdZnS3", "space_group": "Cmcm", "property": "altermagnetism and spin splitting", "method": {"name": "r²SCAN+rVV10", "program": "dft", "known_error": "Its classing of a given order agreed with a second analysis for all 137 antiferromagnets in our tests, so it is as sure as the calculated order and structure."}, "notes": ["The remaining notes are on the crystal's structure and ground state.", "The gap in r²SCAN+rVV10 is typically 20 to 30% too narrow, by our tests.", "r²SCAN+rVV10 can choose the wrong magnetic order, or give one to a crystal that really has none."], "structure": {"cell": {"a": 4.021, "b": 15.247, "c": 10.623}, "sites": [["Cs", "4c", 0, 0.2613, 0.25], ["Gd", "4a", 0, 0, 0], ["Zn", "4c", 0, 0.5412, 0.25], ["S", "4c", 0, 0.9499, 0.25], ["S", "8f", 0, 0.3832, 0.5626]], "relaxed_in": "r²SCAN+rVV10", "starting_structure": "a calculated one, made by putting other elements into a structure from the Materials Project or the Crystallography Open Database and relaxing it with the learned potential PET-OMat"}, "values": {"is_altermagnet": false, "largest_spin_moment_within_a_sphere_μB": 6.96, "best_other_order_less_best_altermagnet_meV_per_magnetic_atom": -1.5}, "ground_state": {"method": "r²SCAN+rVV10", "program": "dft", "energy_above_hull_meV_per_atom": 0, "magnetic_order": "antiferromagnetic"}, "notes_on_the_results": {"notes": ["In the calculated order, spins are opposed in all of the Gd–Gd pairs at 4.02 Å and in all at 5.31 Å. The real crystal's pattern can be another.", "It isn't an altermagnet, since a translation takes one spin's atoms to the other's, which makes the two spins' bands the same at every k-point. Of the orders that were searched, the best altermagnet lies 1.5 meV per Gd higher. That compares the best order of each sort on the structure and k-points of the search's rougher runs, and so leaves out what each gains by relaxing."]}}